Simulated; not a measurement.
{"material": "amorphous SiO₂/largely crystalline HfO₂ with an oxide layer of 75% Ba and 25% Ti", "family": "dipole layers between amorphous silica and largely crystalline hafnia", "design": {"dopant": "Ba", "codopant": "Ti", "share": 25}, "added_cations_1e14_per_cm2": {"Ba": 5.44, "Ti": 1.81}, "method": "Learned potentials made this structure. NEP89 quenched the two films, and PET-MAD relaxed them, and then, with every mass set to 25 u, melted the middle of the stack at 5000 K, held it at 3200 K for 4.5 ps, cooled it to 1400 K in 9 ps and then to 100 K, and relaxed it. r²SCAN at 500 eV (PAW, Γ point, dipole correction) then relaxed it for up to 12 steps, towards 0.12 eV/Å. Atoms tagged 0 stayed where the potentials put them, and those tagged 2 moved as one body. The undoped stacks' and crystalline oxides' values were calculated beforehand in the DFT code, with the same PAW files. A threshold shift is the vacuum step of a blank, which is the same stack with a layer of HfO₂, less this stack's.", "check_against_measurements": "This method missed its check: for six elements, differences between mean shifts were 0.32 V off, where 0.25 was allowed and predicting no change gives 0.44. That supports a large change's direction, and not its size. The other quantities are unchecked. No measured shift was compared for Ba. Measured with Ti alone, in other stacks: about +0.25 V for 1 nm of its oxide (Maeng et al., Applied Physics Letters 96, 082905, 2010).", "limits": "There is no silicon channel, gate metal or fixed charge, and the layer was put at the interface by hand. The potentials have no explicit long-range electrostatics. PET-MAD's energies favour large dipoles more than r²SCAN's do, so it probably exaggerates differences between layers. The slab's free faces can set its gap. The melt's height is fixed by an assumed volume for each oxide, which the added thickness mostly repeats.", "note": "This is one small glass. Its step scatters from glass to glass by 0.6 to 1.2 V, depending on the layer, so only the mean of many is a prediction. A state's shares are as the DFT code divides it among the atoms, and another division would give other shares.", "zero_of_the_shifts": "The blank only adds HfO₂ to HfO₂, which should shift nothing, yet its vacuum step lies 0.26 ± 0.05 V from that of the stack with no layer, for an unknown cause. So the zero of these shifts is unsure by about that much, and those from the blank were mostly more negative than the measured ones.", "threshold_shift_of_all_cells_V": {"mean": -1.033, "standard_error": 0.081, "cells": 127, "mean_from_the_stack_with_no_layer": -0.768}, "r2SCAN": {"vacuum_step_hafnia_less_silica_eV": -1.286, "slab_gap_eV": 3.977, "highest_filled_state_shares": {"Si": 0.0, "O": 0.93, "Hf": 0.01, "Ba": 0.04, "Ti": 0.02}, "lowest_empty_state_shares": {"Si": 0.0, "O": 0.39, "Hf": 0.61, "Ba": 0.0, "Ti": 0.0}, "threshold_shift_V": -0.631, "largest_force_left_eV_per_angstrom": 0.056, "dopants": {"Ba": {"effective_coordination_number": 5.06, "oxygen_bond_angstrom": 2.686, "share_of_its_oxygens_on_Si": 0.45, "share_of_its_oxygens_on_Hf": 0.41}, "Ti": {"effective_coordination_number": 3.58, "oxygen_bond_angstrom": 1.812, "share_of_its_oxygens_on_Si": 0.38, "share_of_its_oxygens_on_Hf": 0.12}}, "Si_O_Si_bridges": 43, "oxygens_on_one_Si": 10, "O_O_bonds": 0}, "structure_from_the_learned_potentials": {"cell_angstrom": [10.5, 10.5, 29.0], "elements": "Si Si O O Si O Si O O O O O Si O O O Si O O O O Si O O Si O O O O O Si O O O O O O Si O O Si O O O Si O O O O O O Si O Si O O O Si O Si Si O Si Si Si Si Si O Si O Si O O O O Hf O Hf O O Hf O O Hf Hf Hf O Hf Hf O Hf O O O O O O O O Hf Hf O O O Hf Hf O Hf O O O O O Hf O O Hf Hf O O O Hf O O O O O Hf O O O Hf Hf O O O O Hf Hf Hf O O O O O O O Ba Ba O Ti Ba O Ti O Ba Ba O O Ba O O", "tags": "111011001010100101001111001110011000111011100111001000000111101000000110222122221111121121111222212122212212221121122211112111211122212211212121111111111111111111", "positions_angstrom": [[7.27, 8.154, 11.831], [9.07, 3.308, 11.288], [9.544, 7.686, 9.718], [8.092, 8.083, 7.513], [0.07, 2.372, 8.784], [4.433, 5.089, 15.349], [3.524, 4.917, 7.538], [3.116, 3.634, 6.594], [1.866, 9.476, 9.871], [4.098, 6.416, 5.047], [3.981, 2.376, 11.584], [0.769, 2.7, 5.617], [0.85, 0.143, 10.486], [2.774, 8.664, 6.016], [2.64, 6.227, 7.179], [7.726, 1.304, 9.349], [5.498, 5.743, 5.679], [8.757, 1.677, 11.627], [1.29, 6.825, 5.091], [4.812, 10.078, 5.611], [4.051, 7.973, 9.521], [2.59, 5.312, 10.486], [10.185, 3.276, 10.078], [4.189, 10.463, 10.521], [6.309, 0.128, 5.805], [5.06, 5.32, 7.185], [4.088, 5.882, 17.998], [3.827, 6.023, 11.329], [3.238, 4.682, 9.114], [6.863, 2.955, 7.248], [2.055, 2.389, 6.574], [5.237, 2.028, 9.157], [5.638, 8.014, 11.538], [10.346, 6.828, 7.432], [1.585, 2.335, 8.132], [8.13, 5.674, 8.526], [2.072, 2.577, 13.537], [7.696, 0.711, 10.865], [7.727, 9.597, 11.083], [6.619, 6.899, 5.623], [2.39, 2.621, 11.987], [10.452, 0.809, 9.301], [5.862, 5.969, 9.796], [3.594, 10.123, 8.046], [2.75, 7.057, 5.786], [7.707, 4.101, 10.65], [2.038, 4.075, 11.368], [6.231, 1.197, 11.466], [6.418, 1.572, 5.046], [9.166, 7.465, 5.191], [0.121, 9.703, 11.558], [3.431, 10.082, 6.439], [10.021, 4.987, 5.68], [7.791, 7.989, 5.905], [2.642, 0.963, 6.076], [6.151, 4.342, 5.071], [6.517, 0.387, 7.39], [4.856, 6.996, 10.548], [7.418, 8.314, 13.397], [3.443, 9.462, 9.482], [4.855, 1.438, 10.618], [9.66, 3.036, 7.601], [7.422, 5.591, 10.034], [9.029, 7.041, 8.352], [10.364, 6.546, 5.821], [6.956, 3.012, 5.615], [6.589, 1.735, 8.275], [8.534, 3.008, 5.218], [9.867, 3.431, 6.026], [9.382, 3.998, 12.658], [4.333, 6.311, 16.344], [7.341, 9.453, 5.352], [5.987, 7.361, 23.948], [8.379, 9.11, 21.941], [3.18, 0.36, 23.896], [5.668, 0.426, 18.284], [5.658, 2.111, 22.137], [9.796, 0.357, 22.426], [5.986, 0.361, 23.949], [3.13, 9.112, 21.939], [8.175, 5.398, 19.874], [8.418, 3.602, 15.504], [6.15, 2.221, 14.836], [3.317, 2.156, 19.829], [0.303, 4.025, 18.302], [7.131, 9.11, 23.526], [1.356, 8.753, 18.869], [8.256, 2.123, 19.656], [4.545, 7.361, 22.422], [1.88, 0.636, 19.704], [10.483, 7.326, 18.263], [1.612, 1.366, 11.244], [5.051, 10.364, 16.345], [5.658, 5.61, 22.136], [3.129, 2.112, 21.939], [0.738, 0.357, 23.952], [3.129, 5.614, 21.94], [1.317, 5.931, 18.934], [8.428, 3.861, 23.9], [5.433, 7.538, 18.59], [1.883, 5.608, 23.527], [5.987, 3.862, 23.95], [0.408, 9.109, 22.139], [7.142, 3.767, 19.587], [7.132, 5.61, 23.527], [1.882, 2.108, 23.526], [9.936, 2.082, 18.328], [7.132, 2.109, 23.527], [0.737, 3.858, 23.954], [3.178, 3.86, 23.895], [6.746, 9.075, 18.323], [3.986, 7.356, 20.215], [8.379, 2.112, 21.942], [3.192, 9.514, 16.247], [6.851, 6.951, 19.792], [3.179, 7.361, 23.898], [9.795, 7.358, 22.427], [4.546, 3.861, 22.422], [4.383, 0.338, 20.296], [9.625, 3.849, 20.312], [9.311, 5.514, 18.223], [3.076, 5.427, 19.734], [0.407, 5.608, 22.14], [10.275, 7.327, 16.358], [4.119, 9.171, 18.326], [9.436, 7.44, 20.202], [0.406, 2.109, 22.142], [2.928, 9.329, 19.905], [4.305, 3.907, 20.338], [7.052, 0.479, 19.953], [0.739, 7.358, 23.951], [1.884, 9.107, 23.526], [9.795, 3.858, 22.428], [9.59, 0.264, 20.262], [8.428, 7.361, 23.901], [8.428, 0.359, 23.899], [4.274, 1.883, 18.147], [8.196, 9.215, 19.827], [4.546, 0.362, 22.424], [0.358, 0.216, 18.428], [5.657, 9.111, 22.136], [3.273, 7.501, 16.025], [8.379, 5.612, 21.942], [5.796, 7.045, 16.648], [1.996, 3.581, 19.346], [1.515, 6.468, 10.275], [0.026, 7.132, 12.541], [0.167, 5.227, 14.526], [3.39, 2.784, 15.828], [1.108, 3.932, 16.585], [7.672, 2.031, 15.847], [5.484, 10.41, 13.764], [8.585, 0.59, 15.223], [0.365, 7.757, 11.028], [9.408, 9.257, 18.17], [8.056, 8.573, 15.879], [6.697, 4.476, 13.829], [1.556, 0.134, 16.81], [7.798, 6.7, 11.222], [0.442, 0.478, 13.989], [3.023, 10.113, 14.444], [7.22, 1.631, 17.71]]}, "structure_after_r2SCAN": {"cell_angstrom": [10.5, 10.5, 29.0], "elements": "Si Si O O Si O Si O O O O O Si O O O Si O O O O Si O O Si O O O O O Si O O O O O O Si O O Si O O O Si O O O O O O Si O Si O O O Si O Si Si O Si Si Si Si Si O Si O Si O O O O Hf O Hf O O Hf O O Hf Hf Hf O Hf Hf O Hf O O O O O O O O Hf Hf O O O Hf Hf O Hf O O O O O Hf O O Hf Hf O O O Hf O O O O O Hf O O O Hf Hf O O O O Hf Hf Hf O O O O O O O Ba Ba O Ti Ba O Ti O Ba Ba O O Ba O O", "tags": "111011001010100101001111001110011000111011100111001000000111101000000110222122221111121121111222212122212212221121122211112111211122212211212121111111111111111111", "positions_angstrom": [[7.315, 8.096, 11.713], [9.098, 3.276, 11.263], [9.555, 7.715, 9.701], [8.092, 8.083, 7.513], [0.072, 2.347, 8.768], [4.454, 4.571, 15.017], [3.524, 4.917, 7.538], [3.116, 3.634, 6.594], [1.89, 9.433, 9.85], [4.098, 6.416, 5.047], [4.006, 2.332, 11.556], [0.769, 2.7, 5.617], [0.868, 0.112, 10.424], [2.774, 8.664, 6.016], [2.64, 6.227, 7.179], [7.747, 1.314, 9.328], [5.498, 5.743, 5.679], [8.785, 1.652, 11.608], [1.29, 6.825, 5.091], [4.812, 10.078, 5.611], [4.069, 7.928, 9.449], [2.588, 5.296, 10.482], [10.224, 3.246, 10.072], [4.23, 10.403, 10.513], [6.309, 0.128, 5.805], [5.06, 5.32, 7.185], [4.145, 5.294, 17.682], [3.799, 6.055, 11.309], [3.232, 4.666, 9.111], [6.863, 2.955, 7.248], [2.055, 2.389, 6.574], [5.235, 2.003, 9.149], [5.686, 7.991, 11.415], [10.346, 6.828, 7.432], [1.585, 2.335, 8.132], [8.13, 5.674, 8.526], [2.07, 2.434, 13.46], [7.727, 0.694, 10.833], [7.758, 9.577, 11.027], [6.619, 6.899, 5.623], [2.416, 2.556, 11.923], [10.445, 0.768, 9.246], [5.843, 5.862, 9.792], [3.594, 10.123, 8.046], [2.75, 7.057, 5.786], [7.734, 4.041, 10.621], [2.075, 4.061, 11.406], [6.264, 1.165, 11.438], [6.418, 1.572, 5.046], [9.166, 7.465, 5.191], [0.144, 9.702, 11.523], [3.431, 10.082, 6.439], [10.021, 4.987, 5.68], [7.791, 7.989, 5.905], [2.642, 0.963, 6.076], [6.151, 4.342, 5.071], [6.517, 0.387, 7.39], [4.864, 6.953, 10.49], [7.441, 8.206, 13.277], [3.466, 9.423, 9.465], [4.882, 1.387, 10.606], [9.66, 3.036, 7.601], [7.414, 5.521, 10.007], [9.029, 7.041, 8.352], [10.364, 6.546, 5.821], [6.956, 3.012, 5.615], [6.589, 1.735, 8.275], [8.534, 3.008, 5.218], [9.867, 3.431, 6.026], [9.428, 3.974, 12.629], [4.394, 5.766, 16.044], [7.341, 9.453, 5.352], [6.086, 6.705, 23.686], [8.478, 8.454, 21.678], [3.278, -0.296, 23.633], [5.747, -0.194, 18.097], [5.757, 1.455, 21.875], [9.895, -0.299, 22.164], [6.085, -0.295, 23.686], [3.229, 8.456, 21.676], [8.287, 4.763, 19.62], [8.652, 3.023, 15.53], [6.293, 1.85, 14.765], [3.371, 1.526, 19.574], [0.379, 3.383, 17.98], [7.23, 8.454, 23.263], [1.448, 8.107, 18.654], [8.355, 1.484, 19.429], [4.644, 6.705, 22.159], [1.98, -0.025, 19.484], [10.592, 6.681, 18.029], [1.657, 1.356, 11.104], [5.113, 9.838, 16.127], [5.757, 4.954, 21.874], [3.228, 1.456, 21.677], [0.836, -0.299, 23.689], [3.228, 4.958, 21.677], [1.419, 5.281, 18.676], [8.526, 3.206, 23.638], [5.537, 6.916, 18.299], [1.982, 4.952, 23.264], [6.086, 3.206, 23.688], [0.506, 8.453, 21.876], [7.244, 3.139, 19.376], [7.231, 4.954, 23.264], [1.981, 1.452, 23.264], [10.039, 1.429, 18.081], [7.23, 1.454, 23.264], [0.836, 3.203, 23.692], [3.277, 3.204, 23.632], [6.821, 8.466, 18.044], [4.121, 6.701, 19.942], [8.478, 1.456, 21.68], [3.269, 8.994, 15.975], [6.994, 6.368, 19.492], [3.278, 6.705, 23.635], [9.894, 6.702, 22.164], [4.645, 3.206, 22.16], [4.492, -0.31, 20.024], [9.727, 3.208, 20.047], [9.408, 4.892, 17.964], [3.174, 4.786, 19.454], [0.506, 4.953, 21.877], [10.448, 6.72, 16.118], [4.206, 8.526, 18.047], [9.555, 6.779, 19.97], [0.505, 1.453, 21.879], [3.04, 8.675, 19.644], [4.38, 3.265, 20.074], [7.159, -0.191, 19.744], [0.838, 6.702, 23.689], [1.983, 8.451, 23.263], [9.894, 3.202, 22.165], [9.686, -0.391, 20.02], [8.527, 6.705, 23.639], [8.527, -0.297, 23.637], [4.369, 1.272, 17.924], [8.262, 8.536, 19.573], [4.645, -0.294, 22.161], [0.44, -0.435, 18.24], [5.756, 8.455, 21.873], [3.36, 6.975, 15.711], [8.478, 4.957, 21.679], [5.896, 6.419, 16.343], [2.088, 2.938, 19.025], [1.474, 6.412, 10.266], [0.02, 7.135, 12.534], [0.731, 4.96, 14.239], [3.582, 2.264, 15.648], [1.241, 3.347, 16.304], [7.795, 1.51, 15.758], [5.564, 10.119, 13.598], [8.665, 0.069, 15.085], [0.377, 7.748, 11.02], [9.495, 8.595, 17.945], [8.24, 8.063, 15.639], [6.998, 4.162, 13.97], [1.625, -0.457, 16.609], [7.832, 6.645, 11.135], [0.517, 0.304, 13.998], [3.079, 9.735, 14.233], [7.299, 1.031, 17.568]]}, "run_times": ["melt and quench of 2 cells with the learned potential PET-MAD, 64 runs (162 atoms): 2,388 to 5,431 s each on 4 vCPUs (AMD EPYC, Intel Xeon).", "r²SCAN relaxation, 127 runs (162 atoms): 102 to 823 s each on 16 vCPUs (AMD EPYC, Intel Xeon).", "HSE06 single point, 4 runs (162 atoms): 502 to 1,070 s each on 16 vCPUs (AMD EPYC, Intel Xeon)."]}